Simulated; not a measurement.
{"material": "amorphous SiO₂/largely crystalline HfO₂ with an oxide layer of 75% Nb and 25% Al", "family": "dipole layers between amorphous silica and largely crystalline hafnia", "design": {"dopant": "Nb", "codopant": "Al", "share": 25}, "added_cations_1e14_per_cm2": {"Al": 1.81, "Nb": 5.44}, "method": "Learned potentials made this structure. NEP89 quenched the two films, and PET-MAD relaxed them, and then, with every mass set to 25 u, melted the middle of the stack at 5000 K, held it at 3200 K for 4.5 ps, cooled it to 1400 K in 9 ps and then to 100 K, and relaxed it. r²SCAN at 500 eV (PAW, Γ point, dipole correction) then relaxed it for up to 12 steps, towards 0.12 eV/Å. Atoms tagged 0 stayed where the potentials put them, and those tagged 2 moved as one body. The undoped stacks' and crystalline oxides' values were calculated beforehand in the DFT code, with the same PAW files. A threshold shift is the vacuum step of a blank, which is the same stack with a layer of HfO₂, less this stack's.", "check_against_measurements": "This method missed its check: for six elements, differences between mean shifts were 0.32 V off, where 0.25 was allowed and predicting no change gives 0.44. That supports a large change's direction, and not its size. The other quantities are unchecked. Measured with Al alone, in other stacks: +40 mV for each 10¹⁴/cm² (Suarez-Segovia et al., IEEE Electron Device Letters), and +0.12 V for 0.56 nm of its oxide (Zheng et al., IEEE Transactions on Electron Devices, 2022). No measured shift was compared for Nb.", "limits": "There is no silicon channel, gate metal or fixed charge, and the layer was put at the interface by hand. The potentials have no explicit long-range electrostatics. PET-MAD's energies favour large dipoles more than r²SCAN's do, so it probably exaggerates differences between layers. The slab's free faces can set its gap. The melt's height is fixed by an assumed volume for each oxide, which the added thickness mostly repeats.", "note": "This is one small glass. Its step scatters from glass to glass by 0.6 to 1.2 V, depending on the layer, so only the mean of many is a prediction. A state's shares are as the DFT code divides it among the atoms, and another division would give other shares.", "zero_of_the_shifts": "The blank only adds HfO₂ to HfO₂, which should shift nothing, yet its vacuum step lies 0.26 ± 0.05 V from that of the stack with no layer, for an unknown cause. So the zero of these shifts is unsure by about that much, and those from the blank were mostly more negative than the measured ones. This layer's mean shift is negative from the blank and positive from the stack with no layer, so the calculation doesn't show which way it moves a threshold.", "threshold_shift_of_all_cells_V": {"mean": -0.023, "standard_error": 0.067, "cells": 127, "mean_from_the_stack_with_no_layer": 0.238}, "r2SCAN": {"vacuum_step_hafnia_less_silica_eV": -1.181, "slab_gap_eV": 3.237, "highest_filled_state_shares": {"O": 0.95, "Si": 0.0, "Hf": 0.05, "Al": 0.0, "Nb": 0.0}, "lowest_empty_state_shares": {"O": 0.33, "Si": 0.0, "Hf": 0.02, "Al": 0.0, "Nb": 0.64}, "threshold_shift_V": 0.155, "largest_force_left_eV_per_angstrom": 0.073, "dopants": {"Al": {"effective_coordination_number": 3.94, "oxygen_bond_angstrom": 1.756, "share_of_its_oxygens_on_Si": 0.38, "share_of_its_oxygens_on_Hf": 0.38}, "Nb": {"effective_coordination_number": 4.74, "oxygen_bond_angstrom": 1.925, "share_of_its_oxygens_on_Si": 0.36, "share_of_its_oxygens_on_Hf": 0.4}}, "Si_O_Si_bridges": 41, "oxygens_on_one_Si": 14, "O_O_bonds": 0}, "structure_from_the_learned_potentials": {"cell_angstrom": [10.5, 10.5, 29.0], "elements": "O Si O Si O O O O O O Si O Si O O O O Si O Si O O O Si O O Si O O O O Si Si Si O O Si O Si O O O O O O O Si Si Si O Si O Si Si O Si O O O O Si O Si Si O O O O O O Si O O Hf O O O O O O O Hf O O Hf O O Hf Hf Hf Hf O O O O O Hf O O O O O Hf O Hf Hf Hf O Hf O Hf Hf O O O Hf O Hf Hf O O O O Hf O O O O O O Hf O O Hf O O Hf O O Hf Hf O O O Al Nb O O Nb Nb O Nb O O O O O O O O O Nb Nb O O O O Al O O", "tags": "10001100010110110101101110011001111100011100111000100111100001000000010011211212221112221112221121211221212112211211211221221222211222112112221111111111111111111111111111", "positions_angstrom": [[0.825, 2.85, 10.328], [8.499, 0.38, 6.244], [6.005, 5.307, 7.836], [9.253, 5.872, 6.779], [8.285, 1.282, 11.717], [6.974, 3.778, 9.791], [2.183, 1.842, 8.025], [8.112, 10.235, 7.687], [0.698, 2.908, 6.105], [6.004, 9.078, 9.147], [9.8, 2.844, 6.952], [9.061, 5.358, 10.176], [0.945, 1.728, 9.134], [5.594, 0.103, 7.218], [2.171, 5.156, 10.66], [9.374, 8.664, 12.995], [1.512, 9.627, 7.694], [6.464, 8.512, 10.589], [10.091, 1.973, 8.288], [9.021, 6.898, 9.672], [4.453, 4.289, 9.618], [7.318, 10.379, 5.232], [6.763, 1.021, 9.534], [3.69, 4.604, 10.975], [6.885, 9.768, 11.49], [7.854, 5.862, 5.947], [1.434, 7.113, 5.93], [2.422, 5.427, 17.792], [2.667, 8.665, 9.671], [1.994, 0.681, 5.664], [9.397, 4.352, 7.318], [2.863, 0.912, 16.775], [0.066, 8.11, 12.002], [1.532, 3.823, 11.37], [1.27, 9.176, 11.872], [5.455, 7.753, 11.609], [5.011, 2.874, 6.029], [5.503, 6.865, 5.729], [4.252, 7.87, 5.737], [7.647, 7.529, 10.17], [3.142, 0.408, 11.104], [0.921, 0.303, 9.869], [9.069, 6.907, 8.043], [4.816, 9.271, 5.021], [10.154, 7.751, 10.462], [0.644, 6.77, 12.726], [8.641, 2.309, 12.899], [2.5, 8.381, 8.085], [2.096, 2.129, 6.42], [8.59, 2.023, 6.222], [2.02, 9.864, 10.612], [5.71, 4.23, 5.448], [5.738, 3.947, 8.713], [7.866, 4.562, 10.935], [8.609, 3.725, 12.106], [6.831, 0.85, 11.157], [9.954, 2.011, 13.742], [1.685, 7.072, 7.549], [0.053, 6.23, 5.811], [9.991, 10.393, 5.938], [1.025, 9.971, 6.163], [4.302, 5.395, 12.22], [6.66, 10.376, 8.4], [6.28, 5.552, 6.235], [3.852, 8.416, 7.204], [5.303, 1.534, 5.147], [3.381, 3.003, 5.995], [5.571, 2.79, 7.574], [1.128, 8.597, 5.335], [2.227, 1.749, 13.616], [5.718, 0.02, 5.595], [2.946, 6.941, 5.244], [9.928, 2.39, 17.038], [8.032, 9.145, 18.538], [6.383, 9.171, 22.159], [8.176, 10.426, 20.282], [7.732, 7.899, 16.636], [6.38, 3.924, 22.16], [6.924, 5.584, 11.748], [8.133, 3.598, 23.971], [8.132, 8.849, 23.972], [4.63, 5.038, 22.454], [3.154, 0.163, 18.246], [7.444, 2.222, 14.009], [9.969, 1.168, 19.806], [9.881, 9.172, 22.156], [1.139, 1.156, 23.919], [8.131, 10.287, 22.446], [1.185, 3.718, 17.512], [2.872, 1.391, 19.831], [8.288, 3.575, 17.658], [9.884, 1.198, 21.965], [4.633, 1.156, 23.918], [2.879, 3.925, 22.161], [4.136, 10.123, 13.371], [1.118, 2.492, 19.28], [4.633, 10.286, 22.447], [8.046, 2.386, 19.309], [1.13, 3.596, 23.979], [4.67, 2.487, 14.204], [4.636, 6.765, 18.443], [6.382, 6.448, 21.969], [2.881, 7.702, 23.551], [8.08, 5.256, 20.379], [2.881, 2.449, 23.546], [2.976, 6.238, 19.742], [9.882, 2.452, 23.547], [4.184, 8.513, 16.736], [3.786, 6.545, 16.522], [1.127, 8.849, 23.973], [1.132, 5.036, 22.453], [9.811, 6.032, 19.787], [5.573, 1.605, 11.824], [2.884, 1.202, 21.959], [1.111, 0.167, 20.358], [4.543, 8.982, 18.762], [4.627, 3.596, 23.975], [6.314, 6.147, 19.683], [4.928, 9.406, 14.997], [9.885, 3.921, 22.16], [8.124, 1.159, 23.916], [2.918, 8.16, 19.593], [1.138, 6.408, 23.923], [1.13, 10.288, 22.446], [7.272, 5.457, 17.993], [2.886, 6.452, 21.966], [2.88, 9.176, 22.164], [9.881, 6.448, 21.969], [8.133, 6.408, 23.924], [2.226, 6.516, 15.178], [6.278, 1.26, 19.77], [6.38, 1.198, 21.96], [4.633, 8.846, 23.972], [6.382, 7.7, 23.551], [1.172, 5.442, 20.313], [6.217, 4.856, 14.176], [9.882, 7.704, 23.548], [6.455, 8.119, 19.458], [9.315, 7.76, 19.144], [6.38, 2.451, 23.544], [8.134, 5.038, 22.451], [4.632, 6.405, 23.928], [4.627, 10.369, 20.346], [4.63, 2.348, 19.673], [10.23, 0.652, 16.627], [0.705, 5.903, 14.41], [9.369, 10.021, 15.592], [4.747, 7.371, 14.444], [5.713, 6.43, 12.96], [8.477, 8.686, 14.705], [8.278, 4.638, 15.793], [6.166, 3.154, 14.949], [6.304, 10.38, 18.286], [2.747, 2.502, 17.148], [4.642, 5.238, 20.378], [9.989, 4.734, 18.227], [3.097, 3.178, 11.602], [5.366, 5.439, 16.308], [9.924, 6.924, 15.142], [0.914, 4.13, 12.832], [7.361, 7.018, 14.23], [7.153, 6.06, 15.97], [3.796, 1.303, 12.686], [4.13, 0.498, 15.895], [9.625, 10.5, 18.179], [1.402, 0.489, 16.244], [0.903, 4.061, 15.385], [0.933, 2.81, 14.064], [6.629, 2.767, 16.757], [6.866, 9.626, 14.599]]}, "structure_after_r2SCAN": {"cell_angstrom": [10.5, 10.5, 29.0], "elements": "O Si O Si O O O O O O Si O Si O O O O Si O Si O O O Si O O Si O O O O Si Si Si O O Si O Si O O O O O O O Si Si Si O Si O Si Si O Si O O O O Si O Si Si O O O O O O Si O O Hf O O O O O O O Hf O O Hf O O Hf Hf Hf Hf O O O O O Hf O O O O O Hf O Hf Hf Hf O Hf O Hf Hf O O O Hf O Hf Hf O O O O Hf O O O O O O Hf O O Hf O O Hf O O Hf Hf O O O Al Nb O O Nb Nb O Nb O O O O O O O O O Nb Nb O O O O Al O O", "tags": "10001100010110110101101110011001111100011100111000100111100001000000010011211212221112221112221121211221212112211211211221221222211222112112221111111111111111111111111111", "positions_angstrom": [[0.82, 2.811, 10.302], [8.499, 0.38, 6.244], [6.005, 5.307, 7.836], [9.253, 5.872, 6.779], [8.261, 1.115, 11.664], [7.068, 3.655, 9.633], [2.183, 1.842, 8.025], [8.112, 10.235, 7.687], [0.698, 2.908, 6.105], [6.137, 8.979, 9.092], [9.8, 2.844, 6.952], [9.148, 5.279, 10.092], [0.946, 1.688, 9.119], [5.594, 0.103, 7.218], [2.238, 5.074, 10.699], [9.494, 8.397, 12.851], [1.512, 9.627, 7.694], [6.53, 8.427, 10.561], [10.091, 1.973, 8.288], [9.136, 6.847, 9.67], [4.519, 4.254, 9.685], [7.318, 10.379, 5.232], [6.67, 0.982, 9.554], [3.736, 4.487, 11.041], [6.697, 9.706, 11.508], [7.854, 5.862, 5.947], [1.434, 7.113, 5.93], [2.679, 5.012, 17.578], [2.706, 8.642, 9.657], [1.994, 0.681, 5.664], [9.397, 4.352, 7.318], [3.071, 0.505, 16.654], [0.267, 7.933, 11.936], [1.567, 3.732, 11.344], [1.363, 9.112, 11.858], [5.546, 7.542, 11.506], [5.011, 2.874, 6.029], [5.503, 6.865, 5.729], [4.252, 7.87, 5.737], [7.875, 7.598, 10.303], [3.206, 0.363, 11.039], [0.937, 0.271, 9.874], [9.069, 6.907, 8.043], [4.816, 9.271, 5.021], [10.402, 7.559, 10.389], [0.918, 6.644, 12.681], [8.623, 2.173, 12.818], [2.5, 8.381, 8.085], [2.096, 2.129, 6.42], [8.59, 2.023, 6.222], [2.058, 9.835, 10.59], [5.71, 4.23, 5.448], [5.738, 3.947, 8.713], [7.974, 4.398, 10.77], [8.666, 3.558, 11.96], [6.763, 0.776, 11.164], [9.94, 1.871, 13.648], [1.685, 7.072, 7.549], [0.053, 6.23, 5.811], [9.991, 10.393, 5.938], [1.025, 9.971, 6.163], [4.371, 5.197, 12.312], [6.66, 10.376, 8.4], [6.28, 5.552, 6.235], [3.852, 8.416, 7.204], [5.303, 1.534, 5.147], [3.381, 3.003, 5.995], [5.571, 2.79, 7.574], [1.128, 8.597, 5.335], [2.21, 1.53, 13.556], [5.718, 0.02, 5.595], [2.946, 6.941, 5.244], [10.158, 2.001, 16.819], [8.254, 8.736, 18.315], [6.61, 8.693, 21.919], [8.384, 9.978, 20.056], [7.914, 7.533, 16.42], [6.607, 3.447, 21.92], [6.969, 5.409, 11.501], [8.36, 3.12, 23.731], [8.36, 8.372, 23.732], [4.858, 4.561, 22.214], [3.366, -0.294, 18.081], [7.401, 2.118, 13.898], [10.201, 0.733, 19.606], [10.108, 8.695, 21.916], [1.366, 0.678, 23.679], [8.358, 9.81, 22.206], [1.398, 3.375, 17.38], [3.068, 0.989, 19.609], [8.506, 3.158, 17.464], [10.112, 0.72, 21.725], [4.86, 0.678, 23.678], [3.106, 3.448, 21.921], [4.227, 9.937, 13.274], [1.27, 2.091, 19.152], [4.86, 9.808, 22.207], [8.277, 1.959, 19.087], [1.357, 3.118, 23.739], [4.593, 2.376, 14.222], [4.898, 6.341, 18.184], [6.609, 5.971, 21.729], [3.108, 7.224, 23.311], [8.307, 4.806, 20.124], [3.108, 1.972, 23.306], [3.22, 5.783, 19.51], [10.109, 1.974, 23.307], [4.369, 8.164, 16.563], [4.053, 6.166, 16.299], [1.354, 8.372, 23.733], [1.359, 4.559, 22.214], [10.036, 5.626, 19.584], [5.566, 1.606, 11.848], [3.111, 0.725, 21.719], [1.341, -0.284, 20.12], [4.778, 8.55, 18.562], [4.854, 3.118, 23.735], [6.55, 5.727, 19.451], [5.07, 9.106, 14.843], [10.112, 3.444, 21.92], [8.352, 0.682, 23.676], [3.177, 7.698, 19.395], [1.365, 5.931, 23.683], [1.357, 9.811, 22.206], [7.469, 5.065, 17.73], [3.113, 5.974, 21.726], [3.107, 8.699, 21.924], [10.108, 5.97, 21.729], [8.36, 5.93, 23.684], [2.375, 6.285, 15.121], [6.498, 0.819, 19.545], [6.607, 0.721, 21.72], [4.86, 8.368, 23.732], [6.61, 7.222, 23.311], [1.407, 4.981, 20.06], [6.491, 4.62, 13.969], [10.109, 7.227, 23.308], [6.694, 7.69, 19.236], [9.527, 7.338, 18.922], [6.607, 1.973, 23.304], [8.361, 4.56, 22.211], [4.859, 5.928, 23.688], [4.881, 9.92, 20.126], [4.853, 1.899, 19.472], [10.47, 0.268, 16.453], [0.878, 5.685, 14.314], [9.549, 9.727, 15.398], [4.962, 7.027, 14.416], [5.909, 6.2, 12.832], [8.622, 8.394, 14.564], [8.539, 4.311, 15.571], [6.126, 2.99, 14.938], [6.532, 9.958, 18.048], [2.922, 2.06, 17.134], [4.885, 4.791, 20.128], [10.183, 4.341, 18.02], [3.103, 3.053, 11.594], [5.55, 4.855, 16.074], [10.049, 6.675, 15.0], [0.927, 3.993, 12.806], [7.549, 6.74, 14.0], [7.372, 5.666, 15.723], [3.822, 1.141, 12.686], [4.374, 0.204, 15.784], [9.857, 10.082, 17.972], [1.64, 0.051, 16.081], [1.09, 3.815, 15.317], [0.935, 2.616, 13.99], [6.814, 2.419, 16.624], [6.998, 9.324, 14.473]]}, "run_times": ["melt and quench of 2 cells with the learned potential PET-MAD, 64 runs (170 atoms): 2,141 to 6,332 s each on 4 vCPUs (AMD EPYC, Intel Xeon).", "r²SCAN relaxation, 128 runs (170 atoms): 119 to 1,205 s each on 16 vCPUs (AMD EPYC, Intel Xeon).", "HSE06 single point, 4 runs (170 atoms): 407 to 812 s each on 16 vCPUs (AMD EPYC)."]}